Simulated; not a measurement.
{"formula": "La6Fe", "space_group": "Pnma", "property": "orbital make-up of the electronic states", "method": {"name": "r²SCAN, with Löwdin's projections of the states", "program": "our DFT code", "known_error": "In our tests on 61 crystals, our DFT code and VASP agreed within 0.05 eV on a centre and 1 point on a share nine times in ten, but another choice of orbitals often changes a share by 10 to 60% of itself, and typically moves a centre by 0.1 eV, or by 0.3 for an early metal's d and 0.7 for a metal's p."}, "notes": ["Our DFT code projects the states on free atoms' orbitals, made orthogonal by Löwdin's method, and our own script averages over energy, so counts and shares are approximate.", "A shell's centre is the mean energy of the middle 80% of its filled states, over all its element's atoms, and its marks are the means around their 10% and 90% points. Its count includes its share of the bonds, so a formally empty shell has one too.", "Energies are from the Fermi level, and states are counted down to −12 eV, or −17 for La 5d. A shell may have gaps between its marks, so its centre is a mean and needn't be a level. Weight in a distant band can pull a mark far out, and the centre too.", "Densities of states are of both spins, and are converged to about 5%, except beside narrow peaks and in dips. Those at the Fermi level are averaged over about 0.1 eV, so beside a steep edge they take in its tail.", "The rest of the states lies in shells that aren't named, such as most elements' outer s, or in no orbital, as between the atoms. Most metals' empty p shells aren't projected on, so their neighbours' counts and shares take in part of that weight.", "The d shell of La is wide enough to take in part of the neighbours' states, so its weight in the filled states and at the Fermi level can be too high.", "The f shell of La is empty in the free atom, so its count is mixed in from other states, and its weight in the filled states and at the Fermi level depends much on the projection.", "The remaining notes are on the crystal's structure and ground state.", "r²SCAN puts the magnetic metals Cr, Fe and Co too low in energy beside many of their compounds, so one that has been made can seem unstable, most of all where that element is among its competing phases.", "r²SCAN can give a metal moments that are too large, or that the real one lacks, and can choose the wrong order."], "values": {"filled_shells": {"La 5d": {"electrons_per_atom": 2.3, "centre_eV": -1.07, "lower_mark_eV": -2.1, "upper_mark_eV": -0.2}, "La 4f": {"electrons_per_atom": 0.1, "centre_eV": -0.86, "lower_mark_eV": -2.0, "upper_mark_eV": -0.1}, "Fe 3d": {"electrons_per_atom": 6.9, "centre_eV": -1.6, "lower_mark_eV": -2.3, "upper_mark_eV": -0.6}}, "states_at_the_fermi_level_per_eV_per_atom": 0.95, "mean_states_per_eV_per_atom_in_ranges_from_the_fermi_level": {"−1.5 to 0 eV": 1.48, "−0.3 to 0 eV": 1.13, "0 to 0.3 eV": 1.04, "0 to 1.5 eV": 1.59}, "shares_at_the_fermi_level_percent": {"La 5d": 75, "La 4f": 8, "Fe 3d": 6, "the rest": 11}, "states_at_the_fermi_level_per_eV_per_atom_of_its_element": {"La 5d": 0.83, "La 4f": 0.089, "Fe 3d": 0.41}}, "structure": {"cell": {"a": 12.593, "b": 11.598, "c": 6.749}, "sites": [["La", "4c", 0.0075, 0.25, 0.239], ["La", "4c", 0.241, 0.25, 0.5943], ["La", "8d", -0.0019, 0.5757, 0.2466], ["La", "8d", 0.2482, 0.5864, 0.5767], ["Fe", "4c", 0.3923, 0.25, 0.9174]], "relaxed_in": "r²SCAN", "starting_structure": "a calculated one from the Alexandria database"}, "ground_state": {"method": "r²SCAN", "program": "our DFT code", "energy_above_hull_meV_per_atom": 102, "magnetic_order": "ferromagnetic"}, "notes_on_the_results": {"notes": ["Within 1.5 eV of the Fermi level the density of states, per eV and atom and averaged over about 0.1 eV, is highest (2.28) at the upper end of that range. Within 1.5 eV of the Fermi level it is lowest (0.95) at the Fermi level."]}, "run_times": {"this_property": ["Our DFT code, r²SCAN single point with density of states (28 atoms, 54 k-points, 360-point k-mesh for the density of states, spin-polarised): 25 min on 16 vCPUs (Intel Xeon)."]}}